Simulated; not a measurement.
{"formula": "OsOF5", "space_group": "Pna2_1", "property": "electric field gradients and quadrupole couplings", "method": {"name": "r²SCAN+rVV10", "program": "dft", "known_error": "These runs use the DFT code's usual PAW data, as the ground state did."}, "notes": ["The gradients are for atoms at rest. Vzz is the tensor's principal value of largest size. A coupling is the size of eQVzz/h, for the isotope's tabulated quadrupole moment Q (Stone, IAEA, INDC(NDS)-0833, 2021). A site's number counts its element's sites in the structure's order.", "Spin–orbit coupling is left out, which can move the gradients at and beside Os. In our tests it moved some heavy elements' by next to nothing, and Bi's in Bi₂Se₃ by over half.", "We haven't compared a gradient at Os with measurement, so the known error doesn't cover it.", "The gradients are those of the magnetic state, whose order, uneven filling of the orbitals or slight distortion can give a site a gradient or an asymmetry that the structure's symmetry forbids. Where it makes a site's atoms differ, the largest is given. An NQR line leaves out the hyperfine field of that order, which would split it.", "The gradient at Os depends on how its open d shell is filled, which spin–orbit coupling, left out here, can change. In our tests on four salts of Fe with nearly degenerate d orbitals, the splittings were mostly 1.6 to 3 times too large.", "The remaining notes are on the crystal's structure and ground state.", "Without a U, the gap in r²SCAN+rVV10 of a compound with moments on an open d shell can be several times too narrow.", "With spin–orbit coupling a gap in r²SCAN+rVV10 is usually too narrow, so it needn't be nearer the real one than the gap without.", "The magnetic orders were compared without spin–orbit coupling, which is strong on Os, and can change which is lowest.", "r²SCAN+rVV10 can choose the wrong magnetic order, or give one to a crystal that really has none."], "caution": "The crystal's structure or ground state is in some doubt; see the notes after the results.", "structure": {"cell": {"a": 9.044, "b": 4.834, "c": 8.332}, "sites": [["Os", "4a", 0.1305, 0.0751, 0], ["O", "4a", 0.2357, 0.9343, 0.1418], ["F", "4a", -0.0001, 0.7818, 0.9858], ["F", "4a", 0.0022, 0.2524, 0.139], ["F", "4a", 0.013, 0.2317, 0.838], ["F", "4a", 0.2377, 0.4009, 0.9847], ["F", "4a", 0.2385, 0.9317, 0.8303]], "relaxed_in": "r²SCAN+rVV10", "starting_structure": "a measured one from the Crystallography Open Database"}, "values": {"sites": {"Os": {"Vzz_1e21_V_per_m2": -6.39, "asymmetry": 0.03, "Vzz_axis": "towards a neighbouring O", "isotope": "189Os", "quadrupole_coupling_size_MHz": 133, "highest_NQR_line_MHz": 66.5}, "O": {"Vzz_1e21_V_per_m2": -8.63, "asymmetry": 0.01, "isotope": "17O", "quadrupole_coupling_size_MHz": 5.34, "highest_NQR_line_MHz": 1.6}, "F1": {"Vzz_1e21_V_per_m2": 14.8, "asymmetry": 0.08}, "F2": {"Vzz_1e21_V_per_m2": 14.5, "asymmetry": 0.14}, "F3": {"Vzz_1e21_V_per_m2": 6.49, "asymmetry": 0.01}, "F4": {"Vzz_1e21_V_per_m2": 14.6, "asymmetry": 0.1}, "F5": {"Vzz_1e21_V_per_m2": 14.8, "asymmetry": 0.06}}}, "ground_state": {"method": "r²SCAN+rVV10", "program": "dft", "energy_above_hull_meV_per_atom": 0, "magnetic_order": "ferromagnetic", "kind_of_order_is_decided_in_this_method": false}, "notes_on_the_results": {"notes": ["Among the atoms of Os, Vzz lies along 4 different directions.", "By Löwdin's projections in the DFT code, Os's d orbitals hold 5.18 electrons, and dxy + dx²−y² − (dxz + dyz)/2 − dz² is +0.29, with z along the axis of Vzz. These counts move charge from anions to cations, so they compare only between sites with like neighbours, and to about 0.03 electron. A positive imbalance makes Vzz more positive, but uneven p orbitals, which aren't counted, often outweigh it.", "The remaining notes are on the crystal's structure and ground state.", "Its volume ends 6% smaller than in the measured structure from which it began. The calculation leaves out thermal and zero-point expansion.", "The magnetic order is undecided, since the lowest states are too close to rank with confidence.", "The gap depends on the order: in r²SCAN+rVV10 and on the same k-points, another state, with opposed spins and no net moment, has a gap that is 0.06 eV wider."]}, "run_times": {"this_property": ["r²SCAN+rVV10 single point with electric field gradients (28 atoms, 108 k-points, spin-polarised): 2.0 min on 4 vCPUs (Intel Xeon).", "r²SCAN+rVV10 single point (28 atoms, 108 k-points, spin-polarised): 54 s on 16 vCPUs (AMD EPYC).", "Together these used 22 vCPU-minutes."]}}